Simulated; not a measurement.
{"formula": "Zr5Ni2Pt", "space_group": "I4/mcm", "property": "orbital make-up of the electronic states", "method": {"name": "r²SCAN, with Löwdin's projections of the states", "program": "our DFT code", "known_error": "In our tests on 61 crystals, our DFT code and VASP agreed within 0.05 eV on a centre and 1 point on a share nine times in ten, but another choice of orbitals often changes a share by 10 to 60% of itself, and typically moves a centre by 0.1 eV, or by 0.3 for an early metal's d and 0.7 for a metal's p."}, "notes": ["Our DFT code projects the states on free atoms' orbitals, made orthogonal by Löwdin's method, and our own script averages over energy, so counts and shares are approximate.", "A shell's centre is the mean energy of the middle 80% of its filled states, over all its element's atoms, and its marks are the means around their 10% and 90% points. Its count includes its share of the bonds, so a formally empty shell has one too.", "Energies are from the Fermi level, and states are counted down to −12 eV, or −17 for Zr 4d. A shell may have gaps between its marks, so its centre is a mean and needn't be a level. Weight in a distant band can pull a mark far out, and the centre too.", "Densities of states are of both spins, and are converged to about 5%, except beside narrow peaks and in dips. Those at the Fermi level are averaged over about 0.1 eV, so beside a steep edge they take in its tail.", "The rest of the states lies in shells that aren't named, such as most elements' outer s, or in no orbital, as between the atoms. Most metals' empty p shells aren't projected on, so their neighbours' counts and shares take in part of that weight.", "These states are calculated without spin–orbit coupling, which would split Pt 5d."], "structure": {"cell": {"a": 6.637, "c": 13.616}, "sites": [["Zr", "4c", 0, 0, 0], ["Zr", "16l", 0.1652, 0.6652, 0.1484], ["Ni", "8h", 0.3706, 0.8706, 0], ["Pt", "4a", 0, 0, 0.25]], "relaxed_in": "r²SCAN", "starting_structure": "a calculated one from the Alexandria database"}, "values": {"filled_shells": {"Zr 4d": {"electrons_per_atom": 3.1, "centre_eV": -1.91, "lower_mark_eV": -4.4, "upper_mark_eV": -0.2}, "Ni 3d": {"electrons_per_atom": 8.8, "centre_eV": -2.36, "lower_mark_eV": -3.2, "upper_mark_eV": -1.2}, "Pt 5d": {"electrons_per_atom": 8.8, "centre_eV": -4.31, "lower_mark_eV": -4.7, "upper_mark_eV": -3.1}}, "states_at_the_fermi_level_per_eV_per_atom": 1.09, "mean_states_per_eV_per_atom_in_ranges_from_the_fermi_level": {"−1.5 to 0 eV": 0.96, "−0.3 to 0 eV": 1.3, "0 to 0.3 eV": 0.99, "0 to 1.5 eV": 1.11}, "shares_at_the_fermi_level_percent": {"Zr 4d": 70, "Ni 3d": 15, "Pt 5d": 3, "the rest": 12}, "states_at_the_fermi_level_per_eV_per_atom_of_its_element": {"Zr 4d": 1.23, "Ni 3d": 0.65, "Pt 5d": 0.24}}, "ground_state": {"method": "r²SCAN", "program": "our DFT code", "energy_above_hull_meV_per_atom": 44, "magnetic_order": "none"}, "notes_on_the_results": {"notes": ["Within 1.5 eV of the Fermi level the density of states, per eV and atom and averaged over about 0.1 eV, is highest (1.43) at −0.10 eV. Within 1.5 eV of the Fermi level it is lowest (0.56) at −1.25 eV."]}, "run_times": {"this_property": ["Our DFT code, r²SCAN single point with density of states (16 atoms, 6×6×6 k-mesh, 11×11×11 k-mesh for the density of states): 73 s on 16 vCPUs (Intel Xeon)."]}}